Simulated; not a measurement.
{"formula": "HgInPSe", "space_group": "R3m", "property": "lattice thermal conductivity", "of": {"temperature_K": 600}, "method": {"name": "the phonons' Boltzmann equation with three-phonon, four-phonon and isotope scattering, and wave-like tunnelling between branches, on forces from r²SCAN+rVV10", "program": "The DFT code, phono3py 4.13 and FourPhonon 1.3, with our own scripts for the force constants", "known_error": "In our tests near 300 K, some in PBEsol, crystals that were too anharmonic for this method or had imaginary modes came out at 0.3 to 4 times the measured value."}, "notes": ["The crystal is taken as perfectly ordered, and any mixing of its elements on one kind of site, as in a solid solution, would usually lower the conductivity, and greatly if their masses differ widely.", "Wavevectors q are in the reciprocal axes of the conventional cell.", "The values leave out spin–orbit coupling.", "The remaining notes are on the crystal's structure and ground state.", "The ground state's two gaps alone don't show whether spin–orbit coupling has inverted the bands."], "caution": "Some of these results are doubtful; see the notes after them.", "values": {"conductivity_W_per_m_K": null}, "structure": {"cell": {"a": 4.213, "c": 21.064}, "sites": [["Hg", "3a", 0, 0, 0], ["In", "3a", 0, 0, 0.4868], ["P", "3a", 0, 0, 0.1171], ["Se", "3a", 0, 0, 0.6111]], "relaxed_in": "r²SCAN+rVV10", "starting_structure": "a calculated one, made by putting other elements into a structure from the Materials Project or the Crystallography Open Database and relaxing it with the learned potential PET-OMat"}, "ground_state": {"method": "r²SCAN+rVV10", "program": "dft", "energy_above_hull_meV_per_atom": 29, "magnetic_order": "none"}, "notes_on_the_results": {"notes": ["The conductivity isn't settled, since in displacements as large as thermal motion's at 600 K the cubic forces are 30.1% of the harmonic ones, and we trust force constants of the lattice at rest only up to 30%. The fitted force constants give no imaginary phonon.", "Its phonons' widths are on average 11.9% of their frequencies, where we trust this perturbation theory only up to 8%. Without four-phonon scattering, whose calculated rates are unsure once they are so high, the mean width would be 6.1%. The solution itself came to 0.78 W/(m K), as a mean over directions. That and the figures below may be far off, and count as no values. In our tests, crystals that were too anharmonic mostly came out at 0.4 to 0.9 times their measured conductivities, but CuI at 4 times. The force constants were fitted to the forces in 150 randomly displaced supercells, without the long-range forces of Born charges, for which the crystal's gap in r²SCAN+rVV10 is too narrow.", "By direction, the solution came to 0.91 W/(m K) in the plane of a and b, and 0.51 along c.", "The heat capacity is 1.51 MJ/(m³ K). In displacements as large as classical thermal motion's, the cubic forces are 30% of the harmonic ones. The strongest bonds set that figure, which says little of a loosely held atom. Over all the modes, most of which carry little heat, the phonons' widths are on average 11.9% of their frequencies, and would be 6.1% without four-phonon scattering. Four-phonon collisions make 49% of the scattering of those that carry the heat.", "Half of the heat is carried by phonons below 59 cm⁻¹, and nine tenths below 98, in a spectrum that reaches 342 and whose widest gap runs from 216 to 303. Half is carried by free paths of over 4.7 nm, in modes that hold 4.3% of the heat capacity. Half is carried by phonons that are faster than 1.6 km/s, and half by those that live longer than 2.5 ps. These medians follow whichever modes still carry the heat, so more scattering can raise them.", "By frequency, in steps of 20 cm⁻¹ from zero, the shares of the heat are 12, 16, 22, 30, 9, 2 and 3%, with 5% above 140. By branch, counted from the lowest at each wavevector, the first 6 carry 6, 15, 15, 36, 19 and 5%, and the other 6 together 5%.", "These are the 8 modes with the largest shares of the heat on this mesh of 3,249 wavevectors, each with its number of equivalent wavevectors, its frequency, speed and lifetime, and their joint share: branch 2 at q = (1/19, 0, 0), ×6, 9 cm⁻¹, 1.7 km/s, 44 ps, 2.4%; branch 1 at q = (1/19, 0, 0), ×6, 8 cm⁻¹, 1.9 km/s, 34 ps, 2.1%; branch 3 at q = (0, 0, 1/3), ×2, 22 cm⁻¹, 4.1 km/s, 14 ps, 1.8%; branch 3 at q = (1/19, 0, 0), ×6, 17 cm⁻¹, 2.8 km/s, 9.4 ps, 1.3%; branch 5 at q = (1/19, 1/19, 1/3), ×12, 47 cm⁻¹, 3.8 km/s, 2.6 ps, 0.9%; branch 3 at q = (1/19, 0, 1/3), ×6, 25 cm⁻¹, 3.2 km/s, 4.8 ps, 0.8%; branch 2 at q = (2/19, 0, 0), ×6, 16 cm⁻¹, 1.9 km/s, 17 ps, 0.8%; branch 2 at q = (0, 0, 1/3), ×2, 8 cm⁻¹, 1.4 km/s, 56 ps, 0.8%. The modes nearest Γ also stand for the longer waves that the mesh misses, so their shares, and those of the lowest frequencies, depend on the mesh. The four-phonon rates are sampled at random, so the lifetime and share of a mode that is scattered mostly that way can be far off.", "It would be 103% higher without four-phonon scattering, the same with one isotope of each element, and 1% lower by relaxation times, which treat every collision as resisting the flow. The rise without four-phonon scattering is more than those collisions' share suggests, partly since it rests on modes with little other scattering, which are sampled coarsely. Tunnelling between modes gives 13% of it, or 0.10 W/(m K), which is left out of the shares of the heat above. Our own correction for the longest sound waves, which phono3py's mesh samples poorly, gives 4% of the conductivity. In grains of 100 nm, whose walls scatter every phonon, it is 0.72 W/(m K), or 92% as much. Of the heat in those grains, tunnelling aside, half is carried below 62 cm⁻¹ and nine tenths below 106, and the lowest three branches carry 32%. With the bulk crystal's tunnelling, the conductivity within such a grain is 0.86 W/(m K) along a, 0.86 along b and 0.45 along c. Tunnelling isn't calculated again for the mean values without four-phonon scattering, with one isotope of each element and in grains, but is held at 0.10 W/(m K).", "By the fitted force constants, the lowest optical mode at Γ is 26 cm⁻¹, moving the atoms mostly perpendicular to c, with 51% of its kinetic energy on In, 34% on Hg and 12% on P; and the lowest mode of the waves that double the cell, at q = (0, 1/2, 1), is 16 cm⁻¹, moving the atoms mostly perpendicular to c, with 86% of its kinetic energy on Hg and 14% on Se. Under 40 cm⁻¹ the fit can be off by tens of cm⁻¹, and can hide a weak instability.", "At 600 K its phonons are strongly damped. Heat then also shifts their frequencies, which is left out, and can change the value by a third or more.", "A separate calculation of its harmonic spectrum, by frozen waves, found no imaginary mode at its own wavevectors.", "The remaining notes are on the crystal's structure and ground state.", "In r²SCAN+rVV10, a gap as narrow as this crystal's is often half the real one, or less."]}, "run_times": {"this_property": ["Drawing of randomly displaced supercells: 1 s on 4 vCPUs (AMD EPYC).", "r²SCAN+rVV10 single point, 150 runs: from 9 s (16 atoms, 36 k-points) to 45 s (32 atoms, 48 k-points) on 16 vCPUs, summing to 53 min.", "r²SCAN+rVV10 single point, 4 runs (16 atoms, 3×3×3 k-mesh): 21 to 24 s each on 4 vCPUs (AMD EPYC), summing to 91 s.", "phono3py and FourPhonon, phonon Boltzmann transport with three-phonon scattering and randomly sampled four-phonon processes, after a fit of force constants to given forces (4 atoms, 3,249 three-phonon q-points): 3.4 min on 16 vCPUs (Intel Xeon).", "Together these used 15 vCPU-hours."]}}